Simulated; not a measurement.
{"property": "XPS core-level shifts at a defect", "host": "germanium", "formula": "Ge", "space_group": "Fd-3m", "defect": "Ir on a site of Ge", "symbol": "Ir_Ge(-1)", "charge": -1, "series": ["Core-level shifts of the host's atoms around a guest on a site of Ge in germanium"], "method": "Every value is calculated by DFT, and not measured, in the plane-wave PAW program VASP 6.6.1. The cell has 216 sites, on the measured lattice (at 298 K, doi:10.1107/S0021889875010965), with one mean-value k-point, a cutoff of 410 eV, a finer grid for the density than usual and the PAW files Ge_GW and Ir. The Ge that gets a hole has Ge_d_GW instead, whose d shell is in the valence, both with the hole and without, but not in the relaxation or the table of atoms. The start is the lowest state of this charge in an earlier search of many sites, shapes and spins, in r²SCAN and HSE06. Its relaxation is in the meta-GGA r²SCAN, as a closed shell. That state's bonds, charges and core levels are used to choose at most three atoms, within 5.5 Å of the defect. On that structure, r²SCAN, the screened hybrid HSE06 and the GGA PBEsol give each one's binding energy as the difference of two total energies (ΔSCF), without and with a whole core hole. Its electron leaves the cell, the valence electrons relax, and the atoms and the other core electrons are held. The hole has no spin, and there is no spin–orbit coupling. Such an energy holds a constant of the PAW file, so only its shift is given, from a reference in the same supercell. Our own code aligns each cell with the perfect one by its far atoms' core levels, and takes out the potential of a charged defect's images, as Kumagai and Oba's point charges (Phys. Rev. B 89, 195205) in the crystal's calculated static permittivity. Bader charges are from critic2, with the smooth valence density summed in the whole density's basins, so they can differ from all-electron ones. The warm-ups start from neutral atoms' density, which in a charged cell draws a harmless warning from VASP's mixer (BRMIX).", "definitions": "A positive shift is to a higher binding energy. It's that between two peaks of one sample, with one Fermi level, in the limit of few defects. A defect that moves the Fermi level also moves all the peaks together, which isn't counted. A charged defect's own potential is counted, with no screening by free carriers or by a nearby defect of the other sign. The initial-state part is from the Kohn–Sham core level in the ground state, and the screening part is the rest, which is negative where the electrons screen the hole better than at the reference. The final state is the one that an SCF with a closed shell reached, and there are no satellites, widths or intensities. Few atoms lie beside a dilute defect, so a shift doesn't show that its peak could be seen. A small v is a vacancy.", "lab_check": "This method missed its lab check, whose mark was a mean miss of 25%. On 36 shifts of a host's atom with one or two known bonds changed, r²SCAN's mean miss was 0.63 eV, or 56% of the measured shifts' mean size (59% in HSE06 and 52% in PBEsol). Of the 34 that were measured at 0.3 eV or more, it gave 33 the right sign and 1 almost no shift, but it gave the smaller shift of Si–H in silicon the wrong sign. All are lines of O, C, Si, Ge or As, so no metal's line was checked, and none was measured at a lone defect in a bulk crystal. They are of the same bond at a surface, at an interface or in a film, where its strain, screening and charge differ. Our shift was too large in 13 of the 14 where our defect was charged (mostly O–H), and too small in 15 of the 22 where it was neutral. On 6 shifts between two forms of a guest, mostly in heavily doped or implanted samples, r²SCAN's mean miss was 2.55 eV (89%), with every sign right. Most of that miss is from two shifts in SiO₂ between forms of opposite charge, which it made about 2.5 times too large.", "known_error": "In our tests in r²SCAN, a cell about twice as large moved 35 shifts at 16 charged defects by a mean 0.02 eV (1.5% of their mean size) and at most 0.08, and 12 shifts at 6 neutral ones by a mean 0.04 eV (6%) and at most 0.15, at a deep defect in silicon. A cutoff of 600 eV with harder PAW files for the light elements moved 20 shifts by a mean 0.01 eV (0.7%). Like atoms' core levels in the perfect cells differ by up to 0.04 eV, and mostly by under 0.01, so a shift of under 0.1 eV means little. Searching 47 defects again, with three times the random moves, found a state that was over 0.1 eV lower at 5 of their 154 stable charges (3%), all in oxides.", "notes": ["In the search for starts, another spin was too close to this closed shell to tell which is lower.", "Ir's own line isn't given, as this defect is the reference for Ir's other forms in this crystal.", "With one k-point, atoms that should be alike beside a deep defect in silicon can differ in their places and shifts, and the most shifted of them is the one given. This host's narrow gap probably gives it the same error."], "lines": [{"line": "Ge 2p", "atom": "Ge2", "which": "the Ge whose bonds the defect changes most, or one of several such, which is on or near a site of its own, 2.3 Å from the nearest part of the defect", "neighbours_in_r²SCAN": "1 Ir at 2.35 Å and 3 Ge at 2.44 to 2.49 Å", "Bader_charge_in_r²SCAN_e": 0.25, "against": "the line of Ge in the perfect crystal", "note": "With the hole the far atoms feel only part of the charge that they do of a hole in the perfect crystal (70% in PBEsol). So some charge may have fallen towards that hole, or another final state may lie close by, and this shift is less sure.", "shift_eV": {"r²SCAN": -0.44, "HSE06": -0.4, "PBEsol": -0.42}, "agreement_between_methods": "The three methods agree on the sign. They span 0.04 eV, or 10% of their mean size.", "parts_in_r²SCAN_eV": {"initial_state": -0.42, "screening": -0.02}, "alignment_and_images_included_in_r²SCAN_eV": -0.15, "reference_sites_in_r²SCAN": [{"neighbours": "4 Ge at 2.45 Å", "Bader_charge_e": 0.0}]}, {"line": "Ge 2p", "atom": "Ge5", "which": "of the Ge at and around the defect, the one with the largest initial-state shift, which is on or near a site of its own, 2.4 Å from the nearest part of the defect", "neighbours_in_r²SCAN": "1 Ir at 2.37 Å and 3 Ge at 2.43 Å", "Bader_charge_in_r²SCAN_e": 0.03, "against": "the line of Ge in the perfect crystal", "agreement_between_methods": "The three methods agree on the sign. They span 0.11 eV, or 14% of their mean size.", "parts_in_r²SCAN_eV": {"initial_state": -0.78, "screening": -0.05}, "alignment_and_images_included_in_r²SCAN_eV": -0.15, "reference_sites_in_r²SCAN": [{"neighbours": "4 Ge at 2.45 Å", "Bader_charge_e": 0.0}]}], "structure_in_r²SCAN": {"shape": "One Ir lies on a 4-fold site of Ge, with 4 Ge at 2.35 to 2.37 Å.", "largest_force_eV_per_Å": 0.03, "triplet_above_the_closed_shell_at_this_structure_and_k_point_eV": 0.47, "primitive_cell_Å": ["0.0000 2.8289 -2.8289", "-2.8285 -2.8288 0.0000", "0.0000 2.8289 2.8289"], "supercell_matrix": [[3, 6, 3], [3, 0, 3], [3, 0, -3]], "nearest_image_Å": 17}, "run_times": ["r²SCAN relaxation in VASP, with core levels and a triplet's single point (216 atoms): 1,867 s on 16 vCPUs (AMD EPYC).", "r²SCAN relaxation of the perfect cell in VASP, with core levels (216 atoms): 403 s on 16 vCPUs (AMD EPYC).", "r²SCAN single point in VASP, and its Bader charges in critic2, 2 runs (216 atoms): 897 to 1,171 s each on 16 vCPUs (AMD EPYC).", "r²SCAN single points without a core hole and with each, in VASP, from a semilocal warm-up, 3 runs (216 atoms): 1,033 to 1,184 s each on 16 vCPUs (AMD EPYC).", "HSE06 single point without a core hole, in VASP, from a semilocal warm-up, 4 runs (216 atoms): 1,335 to 3,122 s each on 16 vCPUs (AMD EPYC, Intel Xeon).", "HSE06 single point with a core hole, in VASP, from a semilocal warm-up, 3 runs (216 atoms): 1,995 to 2,931 s each on 16 vCPUs (AMD EPYC).", "PBEsol single points without a core hole and with each, in VASP, from a semilocal warm-up, 3 runs (216 atoms): 379 to 574 s each on 16 vCPUs (AMD EPYC).", "PBEsol single point without a core hole, in VASP, from a semilocal warm-up (216 atoms): 180 s on 16 vCPUs (AMD EPYC)."]}